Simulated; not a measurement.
{"subject": "A step of wet etching: the In–As bond of In(OH)₂(H₂O)–AsH₂, attacked in water by water, helped by NH₃, with 3 further water molecules", "context": "The cluster is a free molecule that stands for one site of InAs, with no lattice to hold it. A metal starts with at most four neighbours here, fewer than it has in many solids, and so may react far more easily than its film. Its levels include its uptake of water, which is taken to be fast, so they aren't like for like with a nonmetal's. It can take up only the case's own few waters, which it shares with any second metal, so it may still have too few. The etchant is met in ammonia and the SC-1 clean. Clusters and etchants are crossed systematically, so this needn't be a workable etch, and one step's rate isn't a film's etch rate.", "cluster_smiles": "[OH][In:1]([OH])(<-[OH2])[AsH2:2]", "etchant_smiles": "[OH2:3].N", "numbered_atoms": "1 is the centre, 2 leaves it, and 3 or an atom like it attacks. Protons on N, O, S and halogens are free to move, so the names are of the starting forms.", "total_charge": 0, "method": {"search": "A learned potential (OrbMol-v2), with a correction for the solvent that we fitted to DFT, searched at random for the complexes, intermediates and saddles, with protons passing directly or by way of the other molecules. It kept only paths on which the named etchant breaks the named bond, though a water may bind the centre too, and which leave the cluster's other bonds whole. So an attack by another of the molecules, on another bond or on a capping group may be faster. Most of that search ran on a quicker network that we taught to copy the potential, which then refined the lowest. A second search tried more of the waters on each metal, and other ways of sharing them and their protons, at the minima and saddles of the likelier paths, and a third did so again at those that then seemed to decide the barrier. DFT converged those that seemed clearly lower, and ωB97M-V chose among them. B3LYP-D4 binds each of a metal's ligands about 10 kJ/mol more weakly than ωB97M-V. That, and its liking for H₃O⁺, were then allowed for in choosing those forms, the paths and the side wells. All structures are closed shells, so no path by way of radicals, or of the solid's own electrons and holes, was searched.", "structures_and_vibrations": "B3LYP-D4 in PySCF, in a C-PCM continuum of water with SMD's radii (but at least 2 Å for metals), then converged the lowest candidates, followed each saddle downhill to both its ends by relaxations in short steps, and gave the vibrations, by differences of its forces. Its basis is def2-SVP on H to F, and def2-TZVP on heavier atoms without the main groups' f functions, with diffuse functions on N, chalcogens and halogens. Every structure, vibration and energy here is from DFT or beyond. ", "energies": "Final energies are single points by PySCF, in the def2-TZVPD basis with density fitting, in SMD's continuum of water at 25 °C, with SMD18's radii for Br and I and at least 2 Å for each metal. Elements past Kr have def2's scalar-relativistic core potentials, and there is no other relativity, no spin–orbit coupling and no counterpoise correction. The second continuum is C-PCM, with 1.2 times the van der Waals radii (1.32 Å for H, and at least 2.4 Å for metals) and no surface tensions. The values in a vacuum are on the same structures. There most ions with two or more negative charges don't bind their last electrons, which only the basis holds in. CCSD(T) is a composite estimate of its basis limit in a vacuum, with ωB97M-V's solvation energy added: Hartree–Fock in quadruple zeta, MP2's correlation extrapolated from triple and quadruple zeta (both by PySCF), and Psi4's DLPNO-CCSD(T) less its local MP2 in triple zeta, with its normal cut-offs, but for a tight one on pairs and looser ones on triples. The bases are jun-cc-pV(n+d)Z for H, B to F and Al to Cl, cc-pwCVnZ for the d block, and aug-cc-pwCVnZ less its highest diffuse shell for the heavier p block, with core potentials from Cu on. The d block's outer cores and the heavier p block's d shells are correlated, and other cores are frozen. On 14 small reactions of ours, the local approximation was 0.014 eV (0.6% of their mean size) from canonical CCSD(T) on average, and at most 0.04 eV (3%), and bound every complex a little too weakly.", "charges_and_bond_orders": "Charges, Wiberg's bond orders (both in intrinsic atomic orbitals) and frontier levels are ωB97M-V's in SMD. Atoms are numbered by their lines in that point's own structure, and angles are in degrees.", "free_energies": "A free energy adds to each method's energy the zero-point and thermal terms of a rigid rotor and harmonic oscillator, with Grimme's free-rotor entropy for soft modes, at 1 mol/L. Each state is the lowest arrangement that was found for it, with no symmetry number or entropy of conformers, so values are for one bond. Changes of conformer and of hydrogen bonds, the moves of protons away from an intermediate's centre or within the reactants' and products' complexes, and a metal's uptake of water are all taken to be fast.", "barriers_and_rates": "The barrier is the largest rise in free energy along the path, from the separate reactants, their complex, or any intermediate that is reached before that rise's top. B3LYP-D4, with estimated thermal terms, judges which minima off the path are so reached. But where such a minimum seemed deep enough to raise the barrier, and its way in lay within about 30 kJ/mol of that top, ωB97M-V at 25 °C settles it for all methods. Every method's barrier is along the path that is lowest by ωB97M-V, which needn't be its own lowest. Rates are Eyring's, with no tunnelling or recrossing. The continuum is that of pure water at 25 °C at every temperature, which is a rough stand-in for a hot or concentrated bath, and its own entropy is counted in the energy. Bringing molecules together costs a gas's entropy here, so a barrier from the separate reactants probably grows too fast with temperature, by roughly 15 kJ/mol in 100 K, and these rates give no reliable activation energy."}, "known_errors": "These calculations missed their check against measurements, in every method. On 31 measured rates of molecules in water, ωB97M-V's barriers are 13 kJ/mol (17%) off on average, which is over a hundredfold in rate. It orders 49 of 53 clearly different pairs of molecules' rates rightly, but its differences are about as far off as the measured ones are large. Against 19 etch rates of Si, Ge and their compounds, each taken as one site's barrier, it's 27 kJ/mol (30%) off, and orders only 16 of 21 clear pairs rightly, so it doesn't predict selectivities. Its 22 activation energies are 30 kJ/mol (51%) too low on average. No molecule tested an oxidation, fluoride's attack on Si, or any bond of Si or Ge but Si–O, and nothing tested HfO₂, ZrO₂, a low-k film or any III–V compound but AlN. For metals, ωB97M-V's barriers are 15 kJ/mol (29%) too low on average for eight exchanges on dissolved Al and Ga. Against nine etch rates of metals' oxides they are 44 (54%) too low, and order only 8 of 14 clear pairs rightly. Water's own path also runs in such a bath, so a barrier above water's doesn't mean that this etchant slows the step. In our own tests, three new searches in place of the one, with an earlier and less thorough way of following them up, moved 102 barriers by 4 kJ/mol (6%) on average, 13 of them by over 10, and by at most 26. Converging and vibrating the structures again in a triple-zeta basis on every atom moved 21 smaller cases' barriers by 1.2 kJ/mol (1.4%) on average, and by at most 4. The forces leave out the grid's response. Adding it, on a finer grid, moved 34 structures' free energies by 0.3 kJ/mol on average (0.4% of a typical barrier), and by at most 3.", "separate_reactants": {"about": "The zero of every level is the cluster alone at 1 mol/L, and the etchant together with its waters at 1 mol/L, each in the continuum. Its metal has taken up no more water there, so the other levels include any that it then binds.", "cluster": {"centre": "In2", "centre's_charge": 1.33, "centre's_neighbours": [{"atoms": "In2–As5", "group": "AsH₂, which leaves", "length_ang": 2.59, "bond_order": 0.94, "charge": -0.16}, {"atoms": "In2–O1", "group": "OH", "length_ang": 2.078, "bond_order": 0.55, "charge": -1.02, "hydrogen_bonds_accepted": 0, "angle_from_the_leaving_atom": 128}, {"atoms": "In2–O3", "group": "OH₂", "length_ang": 2.346, "bond_order": 0.23, "charge": -0.73, "hydrogen_bonds_accepted": 0, "angle_from_the_leaving_atom": 106}, {"atoms": "In2–O4", "group": "OH", "length_ang": 2.08, "bond_order": 0.55, "charge": -1.02, "hydrogen_bonds_accepted": 0, "angle_from_the_leaving_atom": 128}], "highest_filled_eV": -8.872, "lowest_empty_eV": 0.272}, "etchant_with_its_waters": {"molecules": "NH₃ + 4 H₂O", "highest_filled_eV": -10.638, "imaginary_modes_counted_as_real_per_cm": ["34i"]}}, "mechanism": "binding first: the metal takes a new group, beside its waters or in place of one, and the bond breaks afterwards", "lowest_path_found": [{"point": "the reactants' complex", "molecules": "AsInH₅O₃⁻ + NH₄⁺ + 4 H₂O", "free_energy_at_25_C_kJ_per_mol": {"ωB97M-V": -7.4, "PBE0-D3(BJ)": -17.2, "r²SCAN-D4": -20.2, "LC-ωPBE-D3(BJ)": -11.6, "ωB97M-V in C-PCM": -23.8}, "energy_without_thermal_terms_by_ωB97M-V_kJ_per_mol": -83.7, "centre": "In2", "centre's_charge": 1.3, "centre's_neighbours": [{"atoms": "In2–As5", "group": "AsH₂, which leaves", "length_ang": 2.602, "bond_order": 0.93, "charge": -0.18}, {"atoms": "In2–O1", "group": "OH", "length_ang": 2.125, "bond_order": 0.46, "charge": -0.92, "hydrogen_bonds_accepted": 2, "angle_from_the_leaving_atom": 119}, {"atoms": "In2–O3", "group": "OH", "length_ang": 2.131, "bond_order": 0.45, "charge": -0.9, "hydrogen_bonds_accepted": 2, "angle_from_the_leaving_atom": 119}, {"atoms": "In2–O6", "group": "OH", "length_ang": 2.119, "bond_order": 0.48, "charge": -0.95, "hydrogen_bonds_accepted": 1, "angle_from_the_leaving_atom": 119}]}, {"point": "saddle 1", "what": "Between the two ends of its descents, In2–N7 forms.", "unstable_mode_per_cm": "159i", "that_mode_mostly_changes": ["In2–N7"], "free_energy_at_25_C_kJ_per_mol": {"ωB97M-V": 9.1, "PBE0-D3(BJ)": 4.8, "r²SCAN-D4": 0.1, "LC-ωPBE-D3(BJ)": 8.9, "ωB97M-V in C-PCM": -7.2}, "energy_without_thermal_terms_by_ωB97M-V_kJ_per_mol": -58.6, "centre": "In2", "centre's_charge": 1.28, "centre's_neighbours": [{"atoms": "In2–As5", "group": "AsH₂, which leaves", "length_ang": 2.59, "bond_order": 0.96, "charge": -0.15}, {"atoms": "In2–O1", "group": "OH", "length_ang": 2.118, "bond_order": 0.49, "charge": -0.95, "hydrogen_bonds_accepted": 1, "angle_from_the_leaving_atom": 120}, {"atoms": "In2–O4", "group": "OH₂", "length_ang": 2.255, "bond_order": 0.29, "charge": -0.75, "hydrogen_bonds_accepted": 0, "angle_from_the_leaving_atom": 116}, {"atoms": "In2–N7", "group": "NH₃", "length_ang": 2.932, "bond_order": 0.12, "charge": -0.84, "hydrogen_bonds_accepted": 1, "angle_from_the_leaving_atom": 83}, {"atoms": "In2–O8", "group": "OH", "length_ang": 2.114, "bond_order": 0.46, "charge": -0.89, "hydrogen_bonds_accepted": 2, "angle_from_the_leaving_atom": 126}]}, {"point": "intermediate 1", "what": "an intermediate with the bond whole, and a new group other than water on the metal", "molecules": "AsInH₇NO₂ + 5 H₂O", "free_energy_at_25_C_kJ_per_mol": {"ωB97M-V": -21.1, "PBE0-D3(BJ)": -30.7, "r²SCAN-D4": -30.0, "LC-ωPBE-D3(BJ)": -24.1, "ωB97M-V in C-PCM": -33.3}, "energy_without_thermal_terms_by_ωB97M-V_kJ_per_mol": -99.2, "centre": "In2", "centre's_charge": 1.31, "centre's_neighbours": [{"atoms": "In2–As5", "group": "AsH₂, which leaves", "length_ang": 2.59, "bond_order": 0.96, "charge": -0.15}, {"atoms": "In2–O1", "group": "OH", "length_ang": 2.115, "bond_order": 0.47, "charge": -0.9, "hydrogen_bonds_accepted": 2, "angle_from_the_leaving_atom": 122}, {"atoms": "In2–N7", "group": "NH₃", "length_ang": 2.266, "bond_order": 0.36, "charge": -0.81, "hydrogen_bonds_accepted": 0, "angle_from_the_leaving_atom": 116}, {"atoms": "In2–O8", "group": "OH", "length_ang": 2.114, "bond_order": 0.47, "charge": -0.91, "hydrogen_bonds_accepted": 2, "angle_from_the_leaving_atom": 124}]}, {"point": "saddle 2", "what": "Between the two ends of its descents, H13 moves from O9 to O8, H22 moves from O8 to As5 and H24 moves from O1 to O9.", "unstable_mode_per_cm": "1146i", "that_mode_mostly_changes": ["O8–H22", "As5–H22"], "free_energy_at_25_C_kJ_per_mol": {"ωB97M-V": 89.8, "PBE0-D3(BJ)": 75.9, "r²SCAN-D4": 65.0, "LC-ωPBE-D3(BJ)": 70.0, "ωB97M-V in C-PCM": 90.8}, "energy_without_thermal_terms_by_ωB97M-V_kJ_per_mol": 33.2, "centre": "In2", "centre's_charge": 1.37, "centre's_neighbours": [{"atoms": "In2–As5", "group": "AsH₃, which leaves", "length_ang": 2.637, "bond_order": 0.69, "charge": -0.01}, {"atoms": "In2–O1", "group": "OH", "length_ang": 2.203, "bond_order": 0.38, "charge": -0.91, "hydrogen_bonds_accepted": 2, "angle_from_the_leaving_atom": 90}, {"atoms": "In2–O3", "group": "OH", "length_ang": 2.103, "bond_order": 0.54, "charge": -1.02, "hydrogen_bonds_accepted": 0, "angle_from_the_leaving_atom": 126}, {"atoms": "In2–O4", "group": "OH", "length_ang": 2.124, "bond_order": 0.47, "charge": -0.95, "hydrogen_bonds_accepted": 1, "angle_from_the_leaving_atom": 117}, {"atoms": "In2–N7", "group": "NH₃", "length_ang": 2.377, "bond_order": 0.29, "charge": -0.81, "hydrogen_bonds_accepted": 0, "angle_from_the_leaving_atom": 95}], "other_changing_bonds": [{"atoms": "As5–H22", "length_ang": 1.731, "bond_order": 0.58}, {"atoms": "O8–H13", "length_ang": 1.033, "bond_order": 0.65}, {"atoms": "O8–H22", "length_ang": 1.3, "bond_order": 0.34}, {"atoms": "O9–H13", "length_ang": 1.538, "bond_order": 0.2}], "other_imaginary_modes_counted_as_real_per_cm": ["9i"]}, {"point": "intermediate 2", "what": "an intermediate with the bond whole, and a new group other than water on the metal", "molecules": "AsInH₁₁NO₄ + 3 H₂O", "free_energy_at_25_C_kJ_per_mol": {"ωB97M-V": 25.6, "PBE0-D3(BJ)": 34.1, "r²SCAN-D4": 16.3, "LC-ωPBE-D3(BJ)": 15.2, "ωB97M-V in C-PCM": 22.6}, "energy_without_thermal_terms_by_ωB97M-V_kJ_per_mol": -40.1, "centre": "In2", "centre's_charge": 1.44, "centre's_neighbours": [{"atoms": "In2–As5", "group": "AsH₃, which leaves", "length_ang": 2.869, "bond_order": 0.42, "charge": 0.27}, {"atoms": "In2–O1", "group": "OH", "length_ang": 2.137, "bond_order": 0.46, "charge": -0.95, "hydrogen_bonds_accepted": 1, "angle_from_the_leaving_atom": 89}, {"atoms": "In2–O3", "group": "OH", "length_ang": 2.157, "bond_order": 0.42, "charge": -0.93, "hydrogen_bonds_accepted": 2, "angle_from_the_leaving_atom": 170}, {"atoms": "In2–O4", "group": "OH₂", "length_ang": 2.362, "bond_order": 0.24, "charge": -0.77, "hydrogen_bonds_accepted": 0, "angle_from_the_leaving_atom": 82}, {"atoms": "In2–N7", "group": "NH₃", "length_ang": 2.298, "bond_order": 0.33, "charge": -0.8, "hydrogen_bonds_accepted": 0, "angle_from_the_leaving_atom": 88}, {"atoms": "In2–O8", "group": "OH", "length_ang": 2.139, "bond_order": 0.47, "charge": -0.98, "hydrogen_bonds_accepted": 1, "angle_from_the_leaving_atom": 90}], "imaginary_modes_counted_as_real_per_cm": ["54i"]}, {"point": "saddle 3", "what": "Between the two ends of its descents, In2–N7 breaks.", "unstable_mode_per_cm": "121i", "that_mode_mostly_changes": ["In2–N7"], "free_energy_at_25_C_kJ_per_mol": {"ωB97M-V": 61.4, "PBE0-D3(BJ)": 68.9, "r²SCAN-D4": 56.3, "LC-ωPBE-D3(BJ)": 50.5, "ωB97M-V in C-PCM": 64.5}, "energy_without_thermal_terms_by_ωB97M-V_kJ_per_mol": 2.4, "centre": "In2", "centre's_charge": 1.43, "centre's_neighbours": [{"atoms": "In2–As5", "group": "AsH₃, which leaves", "length_ang": 2.792, "bond_order": 0.48, "charge": 0.29}, {"atoms": "In2–O1", "group": "OH", "length_ang": 2.108, "bond_order": 0.46, "charge": -0.9, "hydrogen_bonds_accepted": 2, "angle_from_the_leaving_atom": 95}, {"atoms": "In2–O3", "group": "OH", "length_ang": 2.099, "bond_order": 0.51, "charge": -0.96, "hydrogen_bonds_accepted": 1, "angle_from_the_leaving_atom": 92}, {"atoms": "In2–O4", "group": "OH", "length_ang": 2.076, "bond_order": 0.57, "charge": -1.0, "hydrogen_bonds_accepted": 0, "angle_from_the_leaving_atom": 95}, {"atoms": "In2–N7", "group": "NH₃", "length_ang": 3.055, "bond_order": 0.1, "charge": -0.84, "hydrogen_bonds_accepted": 1, "angle_from_the_leaving_atom": 80}, {"atoms": "In2–O8", "group": "OH₂", "length_ang": 2.353, "bond_order": 0.24, "charge": -0.74, "hydrogen_bonds_accepted": 0, "angle_from_the_leaving_atom": 177}]}, {"point": "intermediate 3", "what": "an intermediate with the bond whole, and no new group other than water on the metal", "molecules": "AsInH₇O₄⁻ + NH₄⁺ + 3 H₂O", "free_energy_at_25_C_kJ_per_mol": {"ωB97M-V": 44.5, "PBE0-D3(BJ)": 45.8, "r²SCAN-D4": 34.6, "LC-ωPBE-D3(BJ)": 32.9, "ωB97M-V in C-PCM": 42.5}, "energy_without_thermal_terms_by_ωB97M-V_kJ_per_mol": -19.0, "centre": "In2", "centre's_charge": 1.49, "centre's_neighbours": [{"atoms": "In2–As5", "group": "AsH₃, which leaves", "length_ang": 3.078, "bond_order": 0.3, "charge": 0.22}, {"atoms": "In2–O1", "group": "OH", "length_ang": 2.102, "bond_order": 0.49, "charge": -0.96, "hydrogen_bonds_accepted": 1, "angle_from_the_leaving_atom": 84}, {"atoms": "In2–O3", "group": "OH", "length_ang": 2.078, "bond_order": 0.57, "charge": -1.0, "hydrogen_bonds_accepted": 0, "angle_from_the_leaving_atom": 85}, {"atoms": "In2–O4", "group": "OH", "length_ang": 2.107, "bond_order": 0.46, "charge": -0.91, "hydrogen_bonds_accepted": 2, "angle_from_the_leaving_atom": 82}, {"atoms": "In2–O10", "group": "OH", "length_ang": 2.123, "bond_order": 0.47, "charge": -0.95, "hydrogen_bonds_accepted": 1, "angle_from_the_leaving_atom": 176}]}, {"point": "saddle 4", "what": "Between the two ends of its descents, In2–As5 breaks.", "unstable_mode_per_cm": "41i", "that_mode_mostly_changes": ["In2–As5"], "free_energy_at_25_C_kJ_per_mol": {"ωB97M-V": 41.5, "PBE0-D3(BJ)": 44.4, "r²SCAN-D4": 33.4, "LC-ωPBE-D3(BJ)": 30.0, "ωB97M-V in C-PCM": 41.5}, "energy_without_thermal_terms_by_ωB97M-V_kJ_per_mol": -19.1, "note": "By ωB97M-V, with the thermal terms, it lies under a neighbouring minimum, and so is no barrier from that side.", "centre": "In2", "centre's_charge": 1.53, "centre's_neighbours": [{"atoms": "In2–As5", "group": "AsH₃, which leaves", "length_ang": 3.457, "bond_order": 0.17, "charge": 0.17}, {"atoms": "In2–O1", "group": "OH", "length_ang": 2.084, "bond_order": 0.52, "charge": -0.94, "hydrogen_bonds_accepted": 1, "angle_from_the_leaving_atom": 74}, {"atoms": "In2–O3", "group": "OH", "length_ang": 2.084, "bond_order": 0.52, "charge": -0.95, "hydrogen_bonds_accepted": 1, "angle_from_the_leaving_atom": 77}, {"atoms": "In2–O4", "group": "OH", "length_ang": 2.08, "bond_order": 0.54, "charge": -0.94, "hydrogen_bonds_accepted": 1, "angle_from_the_leaving_atom": 80}, {"atoms": "In2–O10", "group": "OH", "length_ang": 2.105, "bond_order": 0.5, "charge": -0.95, "hydrogen_bonds_accepted": 1, "angle_from_the_leaving_atom": 170}]}, {"point": "the products' complex", "molecules": "InH₄O₄⁻ + AsH₃ + NH₄⁺ + 3 H₂O", "free_energy_at_25_C_kJ_per_mol": {"ωB97M-V": 36.9, "PBE0-D3(BJ)": 40.0, "r²SCAN-D4": 30.7, "LC-ωPBE-D3(BJ)": 27.2, "ωB97M-V in C-PCM": 32.2}, "energy_without_thermal_terms_by_ωB97M-V_kJ_per_mol": -19.6, "centre": "In2", "centre's_charge": 1.56, "centre's_neighbours": [{"atoms": "In2–As5", "group": "AsH₃, which leaves", "length_ang": 3.844, "bond_order": 0.07, "charge": 0.13}, {"atoms": "In2–O1", "group": "OH", "length_ang": 2.085, "bond_order": 0.52, "charge": -0.96, "hydrogen_bonds_accepted": 1}, {"atoms": "In2–O3", "group": "OH", "length_ang": 2.065, "bond_order": 0.6, "charge": -0.99, "hydrogen_bonds_accepted": 0}, {"atoms": "In2–O4", "group": "OH", "length_ang": 2.095, "bond_order": 0.48, "charge": -0.91, "hydrogen_bonds_accepted": 2}, {"atoms": "In2–O10", "group": "OH", "length_ang": 2.087, "bond_order": 0.52, "charge": -0.94, "hydrogen_bonds_accepted": 1}], "imaginary_modes_counted_as_real_per_cm": ["9i"]}], "barrier": {"at_25_C_kJ_per_mol": {"ωB97M-V": 110.9, "PBE0-D3(BJ)": 106.5, "r²SCAN-D4": 95.0, "LC-ωPBE-D3(BJ)": 94.0, "ωB97M-V in C-PCM": 124.1}, "range_over_the_methods_kJ_per_mol": 30.1, "that_range_as_percent_of_ωB97M-V's_barrier": 27, "by_ωB97M-V_it_runs": "from intermediate 1 to saddle 2", "its_parts_by_ωB97M-V_kJ_per_mol": {"energy_in_a_vacuum": 152.0, "the_continuum": -19.6, "zero_point_energy": -21.4, "thermal_enthalpy": -0.1, "minus_T_times_entropy": 0.0}, "the_same_rise_by_the_structures'_B3LYP-D4_kJ_per_mol": 110.7}, "rates": [{"celsius": 25, "barrier_by_ωB97M-V_kJ_per_mol": 110.9, "log10_of_the_rate_per_second_with_1_mol_per_L_of_etchant": {"ωB97M-V": -6.6, "PBE0-D3(BJ)": -5.9, "r²SCAN-D4": -3.8, "LC-ωPBE-D3(BJ)": -3.7, "ωB97M-V in C-PCM": -8.9}}, {"celsius": 80, "barrier_by_ωB97M-V_kJ_per_mol": 110.8, "log10_of_the_rate_per_second_with_1_mol_per_L_of_etchant": {"ωB97M-V": -3.5, "PBE0-D3(BJ)": -2.9, "r²SCAN-D4": -1.2, "LC-ωPBE-D3(BJ)": -1.0, "ωB97M-V in C-PCM": -5.5}}], "net_reaction": {"about": "That bond's reaction with the neutral reagent, between separate molecules in the continuum with no explicit water, each at 1 mol/L but for water, which is pure. Against eight measured equilibria, ωB97M-V's net reactions are 28 kJ/mol (109%) too favourable for the four in which HF replaces a borate's OH, and 6 (47%) off on average for the rest.", "smiles": "O + [OH][In]([OH])(<-[OH2])[AsH2] >> [AsH3] + [OH][In]([OH])([OH])<-[OH2]", "free_energy_at_25_C_kJ_per_mol": {"ωB97M-V": 39.3, "PBE0-D3(BJ)": 50.1, "r²SCAN-D4": 41.3, "LC-ωPBE-D3(BJ)": 35.0, "CCSD(T)": 39.5, "ωB97M-V in C-PCM": 41.1}, "energy_without_thermal_terms_by_ωB97M-V_kJ_per_mol": 62.0}, "other_saddles_or_held_points": {"about": "These are the structures' own B3LYP-D4 energies, with no thermal terms, above the reactants' complex. None is on the paths above.", "list": [{"between": ["the reactants' complex", "intermediate 3"], "is_a_saddle": true, "energy_kJ_per_mol": 127.3, "changing_bonds_ang": ["As–H 1.66", "O–H 1.02", "O–H 1.40"]}]}, "starts_in_the_search": 9190, "series": ["In(OH)₂(H₂O) bound to an element of group V, in which what changes is the group that leaves", "M(OH)₂(H₂O)–AsH₂, in which what changes is the element M", "In(OH)₂(H₂O)–AsH₂ with each etchant"], "structures_ang": {"the separate cluster": ["O -0.539 2.284 -0.703", "In -0.107 0.570 0.389", "O -0.529 -0.839 -1.438", "O -1.982 0.349 1.265", "As 2.180 -0.184 1.342", "H 0.273 2.638 -1.095", "H -0.407 -1.780 -1.226", "H -1.444 -0.767 -1.762", "H -1.946 -0.334 1.951", "H 2.767 -0.292 -0.064", "H 1.734 -1.646 1.341"], "the reactants' complex": ["O 0.902 0.875 -1.572", "In -0.637 -0.590 -1.615", "O -0.116 -1.566 0.206", "O 1.965 -0.732 1.602", "As -0.951 -2.019 -3.766", "O -2.211 0.684 -0.991", "N 0.878 1.844 0.972", "O -1.929 1.718 1.385", "O 3.328 -0.099 -0.814", "O -1.607 -0.895 2.396", "H 0.859 1.456 -2.346", "H -0.099 -2.524 0.058", "H 2.060 -1.256 2.411", "H 1.184 -1.125 1.104", "H -2.103 -2.802 -3.138", "H 0.085 -3.041 -3.299", "H 1.388 2.708 1.171", "H -3.067 0.251 -1.121", "H 0.908 1.613 -0.062", "H -0.119 1.937 1.257", "H 1.314 1.046 1.471", "H -2.109 1.356 0.456", "H -2.569 2.429 1.533", "H 2.481 0.265 -1.179", "H 3.065 -0.392 0.082", "H -1.088 -1.183 1.602", "H -1.810 0.043 2.200"], "saddle 1": ["O -0.248 -2.251 -1.383", "In 0.782 -1.121 0.082", "O -0.474 -0.024 3.575", "O 1.301 0.535 -1.358", "As 2.782 -2.161 1.359", "O -0.919 1.476 -2.409", "N 1.636 1.336 1.434", "O -0.989 -0.381 0.967", "O -1.754 2.028 0.149", "O -1.873 -1.007 -3.026", "H 0.352 -2.871 -1.824", "H -1.009 0.731 3.859", "H -2.704 2.107 0.321", "H 1.567 1.199 -0.691", "H 3.782 -1.381 0.508", "H 2.830 -3.371 0.428", "H -1.361 0.624 -2.656", "H -1.330 1.738 -1.549", "H 2.631 1.351 1.666", "H 1.348 2.311 1.317", "H -0.722 -0.165 2.619", "H -1.713 -1.004 0.798", "H 1.145 0.996 2.266", "H 0.476 0.913 -1.807", "H -1.497 1.119 0.487", "H -1.266 -1.520 -2.403", "H -2.773 -1.209 -2.731"], "intermediate 1": ["O 0.742 -1.151 -0.784", "In 1.269 -0.443 1.138", "O -2.723 0.960 -2.165", "O 0.344 2.807 -0.480", "As 2.088 -2.044 3.002", "O -2.603 -0.138 0.317", "N 2.765 1.100 0.421", "O -0.348 0.900 1.361", "O 0.052 0.859 -2.471", "O -1.497 -2.568 -0.489", "H 1.453 -1.702 -1.146", "H -2.732 0.561 -1.252", "H 0.317 0.103 -1.883", "H 0.032 2.224 0.257", "H 0.816 -2.884 2.894", "H 1.487 -1.156 4.091", "H -2.315 -1.052 0.087", "H -1.792 0.266 0.733", "H 2.232 1.876 0.005", "H 3.346 1.484 1.172", "H -3.235 0.346 -2.712", "H -0.467 1.130 2.295", "H 3.396 0.731 -0.296", "H 0.273 2.215 -1.264", "H -0.932 0.853 -2.457", "H -1.345 -3.185 0.242", "H -0.623 -2.094 -0.615"], "saddle 2": ["O 1.147 -0.213 -1.433", "In -0.833 -0.813 -0.677", "O -1.585 -1.175 -2.607", "O 0.063 -2.455 0.328", "As -1.035 1.457 0.649", "O 0.853 2.274 -2.350", "N -2.950 -1.640 0.018", "O 1.687 2.536 1.376", "O 2.725 0.320 0.603", "O 1.598 -1.567 2.277", "H 1.492 -0.849 -2.077", "H -0.932 -0.870 -3.254", "H 2.175 1.681 1.064", "H -0.607 -3.067 0.667", "H -1.992 1.257 1.798", "H -1.873 2.390 -0.190", "H 0.966 1.331 -2.031", "H 0.019 2.563 -1.951", "H -3.139 -2.580 -0.339", "H -3.033 -1.682 1.037", "H -3.702 -1.034 -0.319", "H 0.460 2.195 1.116", "H 1.921 3.234 0.740", "H 2.171 0.100 -0.212", "H 2.405 -0.331 1.275", "H 0.974 -1.925 1.568", "H 1.023 -1.135 2.925"], "intermediate 2": ["O -1.524 -1.436 -0.861", "In -0.035 0.062 -0.542", "O -1.429 1.513 0.236", "O 0.231 -0.803 1.639", "As 1.990 -1.884 -1.129", "O -0.971 1.338 2.818", "N 1.621 1.451 0.241", "O 0.110 0.840 -2.529", "O -1.280 -3.024 1.200", "O -0.672 3.325 -1.715", "H -1.365 -1.864 -1.716", "H -2.335 1.231 0.036", "H -2.137 -3.084 1.647", "H -0.312 -1.630 1.684", "H 2.075 -2.413 -2.541", "H 3.454 -1.567 -0.932", "H -0.293 2.543 -2.190", "H -1.240 1.479 1.855", "H 2.271 0.974 0.871", "H 1.216 2.236 0.758", "H 2.172 1.846 -0.525", "H 0.995 0.652 -2.877", "H -0.203 -0.147 2.241", "H -1.798 1.187 3.299", "H -1.450 -2.489 0.358", "H 1.955 -3.208 -0.404", "H -1.044 2.872 -0.920"], "saddle 3": ["O 0.553 -1.084 -0.055", "In -0.134 0.846 -0.553", "O -2.169 0.639 -1.025", "O 0.625 2.703 -1.092", "As -0.711 1.568 2.082", "O -1.002 -2.310 1.719", "N 2.689 0.850 0.615", "O 0.365 0.339 -2.797", "O 0.894 -2.269 -2.396", "O -3.286 -0.837 0.953", "H -1.045 -3.239 1.451", "H -2.263 0.237 -1.901", "H 0.764 -1.949 -1.453", "H 0.737 3.238 -0.292", "H 0.207 2.561 2.747", "H -0.710 0.489 3.133", "H 1.151 0.810 -3.118", "H -0.385 -1.875 1.060", "H 2.490 1.629 1.247", "H 3.344 0.239 1.109", "H 3.200 1.242 -0.179", "H 0.147 -2.859 -2.576", "H -2.535 -1.392 1.257", "H 1.427 -0.853 0.311", "H 0.586 -0.631 -2.843", "H -2.036 2.215 2.389", "H -2.902 -0.306 0.206"], "intermediate 3": ["O -0.691 -0.929 1.773", "In -0.525 -1.444 -0.257", "O -1.296 -3.224 -1.001", "O -0.203 0.187 -1.552", "As -3.427 -0.431 -0.415", "O 2.359 0.988 -2.050", "N 0.953 1.249 1.903", "O 3.080 -0.022 0.496", "O -0.415 2.516 -0.253", "O 1.520 -2.004 -0.158", "H -1.611 -0.692 1.969", "H -2.259 -3.139 -1.068", "H 0.090 3.161 -0.770", "H -0.846 0.163 -2.277", "H -3.764 0.917 0.192", "H -4.619 -1.172 0.161", "H 1.420 0.688 -1.947", "H 2.770 0.711 -1.205", "H -4.048 -0.157 -1.771", "H 0.533 1.902 1.208", "H 1.859 0.899 1.531", "H 2.527 -0.847 0.283", "H 3.949 -0.342 0.778", "H -0.362 1.665 -0.778", "H 1.088 1.714 2.804", "H 0.295 0.420 1.988", "H 1.624 -2.778 0.416"], "saddle 4": ["O 0.429 1.460 1.125", "In 0.784 0.499 -0.690", "O -0.163 -1.338 -0.954", "O 0.746 1.750 -2.351", "As -2.570 1.335 -0.722", "O -1.219 0.058 2.672", "N 2.531 -1.675 1.875", "O -1.074 0.822 -4.110", "O -0.198 -2.292 1.575", "O 2.763 -0.115 -0.320", "H 0.014 2.319 0.956", "H -1.071 -1.172 -1.254", "H -0.616 -1.534 2.046", "H 1.639 1.807 -2.725", "H -3.749 1.339 -1.688", "H -2.883 2.720 -0.171", "H -0.624 0.619 2.090", "H -2.107 0.184 2.305", "H -3.338 0.611 0.376", "H 3.141 -2.498 1.874", "H 1.524 -1.974 1.857", "H -0.386 1.163 -3.475", "H -1.873 0.745 -3.566", "H -0.228 -2.008 0.619", "H 2.714 -1.129 2.723", "H 2.710 -1.074 1.007", "H 3.104 -0.622 -1.072"], "the products' complex": ["O -0.645 -1.024 1.752", "In -0.238 -1.639 -0.198", "O -1.443 -3.133 -0.959", "O -0.397 0.045 -1.433", "As -3.718 -0.058 0.211", "O 2.108 1.000 -2.045", "N 0.891 1.247 1.881", "O 3.087 0.097 0.461", "O -0.609 2.431 -0.233", "O 1.775 -2.148 0.008", "H -1.577 -0.744 1.764", "H -0.998 -3.987 -0.843", "H -0.124 3.052 -0.796", "H -1.007 -0.120 -2.167", "H -3.656 1.337 -0.397", "H -5.242 -0.058 0.289", "H 1.197 0.649 -1.893", "H 2.581 0.764 -1.220", "H -3.697 -0.748 -1.147", "H 0.420 1.875 1.195", "H 1.810 0.950 1.493", "H 2.660 -0.802 0.308", "H 3.999 -0.077 0.735", "H -0.576 1.561 -0.722", "H 1.014 1.717 2.781", "H 0.285 0.384 1.975", "H 2.099 -2.570 -0.803"]}, "run_times": ["search by a learned potential (OrbMol-v2) plus a model of solvation (27 atoms): 850 s on 32 vCPUs (AMD EPYC).", "convergence of saddles, with the descents to their ends, by B3LYP-D4 in C-PCM water, in PySCF, 5 runs (27 atoms): 707 to 1,154 s each on 8 vCPUs (AMD EPYC, Intel Xeon).", "relaxation of the lowest candidates by B3LYP-D4 in C-PCM water, in PySCF, 6 runs (27 atoms): 50 to 758 s each on 8 vCPUs (AMD EPYC, Intel Xeon).", "search by a learned potential (OrbMol-v2) plus a model of solvation, 5 runs (11 to 27 atoms): 110 to 1,957 s each on 16 vCPUs (AMD EPYC, Intel Xeon).", "vibrations by B3LYP-D4 in C-PCM water, in PySCF, 9 runs (27 atoms): 754 to 1,269 s each on 16 vCPUs (AMD EPYC, Intel Xeon).", "def2-TZVPD single points in PySCF, in four functionals in SMD water, and in ωB97M-V also in C-PCM and a vacuum, 17 runs (3 to 27 atoms): 18 to 1,513 s each on 4 vCPUs (AMD EPYC).", "relaxation of the lowest candidates by B3LYP-D4 in C-PCM water, in PySCF, 9 runs (3 to 16 atoms): 17 to 184 s each on 4 vCPUs (AMD EPYC, Intel Xeon).", "vibrations by B3LYP-D4 in C-PCM water, in PySCF, 6 runs (3 to 16 atoms): 7 to 268 s each on 4 vCPUs (AMD EPYC).", "search by a learned potential (OrbMol-v2) plus a model of solvation, 3 runs (3 to 10 atoms): 10 to 211 s each on 4 vCPUs (AMD EPYC)."]}